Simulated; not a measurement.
{"film": "amorphous In–Ga–Zn oxide (In:Ga:Zn = 4:1:1)", "defect": "one added H", "method": "Plane-wave PAW DFT in VASP 6.6.1, with the potentials In_d, Ga_d_GW, Zn, O and H, at 450 eV, in a periodic amorphous cell of about 72 metal atoms, made self-consistent at the one k-point (¼, ¼, ¼). Each run begins with a rough one in PBEsol, which in a charged cell gives a BRMIX warning, as it starts from neutral atoms. Every run is a single point at a structure that r²SCAN relaxed in our DFT code, in a cell that a learned potential had quenched. A defect's structure is a minimum from a search about one site. It needn't be the lowest there, nor its charge the stable one. The cell has one defect for about 100 O, and a uniform background cancels any charge. Its O are matched to the perfect film's by the least movement, which also names any vacant site, and a distance from the defect is from the nearest of that site and its H. r²SCAN and LAK are meta-GGAs, and HSE06 is a screened hybrid. A quadrupole coupling, as NMR sees it, is C_Q = eQV_zz/h, where V_zz is the largest principal value in size of the electric field gradient at the nucleus, with the atoms at rest and no spin. η is that tensor's asymmetry, from 0 to 1, and near 1 the sign of C_Q means little. Q is 2.85783 for ²H, −25.58 for ¹⁷O, 772 for ¹¹⁵In, 107 for ⁷¹Ga and 122 for ⁶⁷Zn, in mb (Pyykkö, Mol. Phys. 116, 1328, 2018), the last good to 8%. The cores are frozen, so their polarisation is left out. The atoms described are any H, any hydroxyl's O, the nearest metal to any H on metal and, where electrons are trapped, the nearby metal or pair of metals whose spheres gain most s electrons in r²SCAN. Beside an H, those must also match the metals that hold the electrons in our DFT code. If that leaves no O or no metal, the most changed one is added, which is that within 4 Å whose 1s level the defect moves most, up or down. In, Ga and Zn count as bonded to O within 2.65, 2.35 and 2.5 Å, and to H within 2.45, 2.2 and 2.25, and H to O within 1.3.", "film's_making": "The film is modelled by 7 cubic, periodic and stoichiometric cells of 174 atoms, with no surface and no hydrogen of their own. A learned potential cooled each from a melt, at 10 K/ps from 1,900 to 700 K, at no pressure. 1 more of this film's cells was dropped for beginning to crystallise. r²SCAN relaxed the cells to zero pressure, though a cube keeps a shear stress of about 1 GPa, and aged them: it put a vacancy (neutral, and +2) or a proton at each O, or a hydride beside each metal atom, relaxed, undid that and relaxed again, and kept any form that was over 0.04 eV lower with no O–O or metal–metal bond. A wider search can still find lower ones. A sputtered or ALD film isn't made so, and its structure may differ.", "known_errors": "Against PySCF's r²SCAN with all electrons in 11 small molecules, the gradients at In, Ga and Zn were on average 10 to 12% too small with the usual potentials, and 2 to 4% with semicore ones, which free the next s and p shells. With either they were about 4% too small at O, and 3% too large at H. In four cells of amorphous InGaZnO₄, semicore potentials raised In's by 10%, Ga's by 9% and Zn's by 4%. No value here is corrected for that. In five defects' cells with the usual potentials, a cutoff of 600 eV or four k-points moved an element's in r²SCAN by under 1% on average. No larger cell was tried, and no second code has repeated a film.", "lab_check": "Against seven measured couplings of Zn, Ga and O in crystalline oxides and hydroxides, r²SCAN's median miss was 20%, which misses our bar of 15%, LAK's 20% and HSE06's 18%. r²SCAN's were 20 to 26% too small at three Ga, 43% at the one Zn, and up to 17% too large at three O. With semicore potentials, which we tried afterwards, its median miss was 18%. We found none at In or H, or in a film.", "series": "Quadrupole couplings: added H atoms in amorphous In–Ga–Zn oxide (In:Ga:Zn = 4:1:1)", "cell": {"name": "cell 7, site 130", "atoms_with_no_defect": "In48 Ga12 Zn12 O102", "side_Å": 13.24, "film's_density_g/cm³": 6.37}, "charge": "+1", "hydrogen_is": "a hydroxyl", "atoms_within_4_Å_of_the_defect_or_described_below,_by_their_numbers_in_this_cell,_xyz_in_Å": "H 174: 0.00 0.00 0.00; O 135: -0.94 -0.07 -0.39; O 130: 1.32 -0.13 0.82; Zn 68: -1.37 1.92 -0.58; Ga 51: -2.10 -1.17 0.78; In 4: 0.97 -2.19 0.89; O 77: -0.50 2.31 1.25; In 17: -1.13 -1.41 -2.16; O 152: 0.68 -2.50 -1.16; In 26: 0.88 1.21 2.45; O 157: -0.93 -2.34 1.55; In 22: 3.06 0.60 -0.18; O 154: 2.65 -0.13 -2.06; O 133: -2.96 -1.75 -0.73; O 171: -0.69 2.84 -2.09; O 145: -2.96 -0.16 2.06; O 162: 2.63 2.53 0.60; O 113: -0.25 0.06 3.70; O 91: -3.07 2.46 0.19; O 132: 0.41 -1.48 -3.68", "nuclei": [{"nucleus": "²H of atom 174", "is": "a hydroxyl's H", "neighbours_(and_how_many_O_each_metal_has)": "nearest O at 1.023 and 1.56 Å; its O has Ga at 1.98 Å (4 O), Zn at 2.05 Å (4 O), In at 2.23 Å (6 O)", "C_Q_MHz": {"r²SCAN": 0.143, "LAK": 0.139, "HSE06": 0.143}, "η": {"r²SCAN": 0.07, "LAK": 0.08, "HSE06": 0.07}}, {"nucleus": "¹⁷O of atom 135", "is": "a hydroxyl's O", "neighbours_(and_how_many_O_each_metal_has)": "Ga at 1.98 Å (4 O), Zn at 2.05 Å (4 O), In at 2.23 Å (6 O); H at 1.023 Å", "from_the_defect_Å": 1.02, "in_the_perfect_film": "Ga at 1.88 Å (4 O), Zn at 1.98 Å (4 O), In at 2.12 Å (6 O)", "moved_from_there_Å": 0.17, "in_the_perfect_film_in_r²SCAN": {"C_Q_MHz": 3.37, "η": 0.25}, "C_Q_MHz": {"r²SCAN": -3.02, "LAK": -3.28, "HSE06": -3.08}, "η": {"r²SCAN": 0.42, "LAK": 0.42, "HSE06": 0.39}}, {"nucleus": "⁷¹Ga of atom 51", "is": "the most changed metal within 4 Å", "neighbours": "O at 1.82, 1.83, 1.84 and 1.98 Å; nearest metal Ga at 3.11 Å", "from_the_defect_Å": 2.52, "in_the_perfect_film": "O at 1.84, 1.85, 1.85 and 1.88 Å; nearest metal In at 3.06 Å", "moved_from_there_Å": 0.1, "in_the_perfect_film_in_r²SCAN": {"C_Q_MHz": 12.3, "η": 0.76}, "C_Q_MHz": {"r²SCAN": 27.5, "LAK": 27.7, "HSE06": 28.5}, "η": {"r²SCAN": 0.34, "LAK": 0.33, "HSE06": 0.34}}], "other_atoms_within_4_Å": {"columns": "the atom (and its neighbours), its distance from the defect in Å, C_Q in MHz in the perfect film in r²SCAN, the same here in r²SCAN, LAK and HSE06, and η here in r²SCAN", "rows": ["O 130 (In3, was In4) 1.56 3.73 2.70 2.43 2.92 0.42", "Zn 68 (4 O) 2.43 15.1 -20.7 -20.9 -21.5 0.98", "In 4 (4 O) 2.56 210 -268 -264 -284 0.08", "O 77 (In3Zn) 2.67 -1.56 -1.66 -1.51 -1.75 0.78", "In 17 (6 O) 2.82 217 144 -142 -154 1.00", "O 152 (In4) 2.84 2.01 -1.08 -0.91 -1.22 0.46", "In 26 (5 O) 2.87 110 104 104 112 0.66", "O 157 (In2Ga) 2.96 5.60 5.95 5.45 6.26 0.38", "In 22 (5 O) 3.12 -80 105 104 110 0.71", "O 154 (In2Ga) 3.36 5.73 5.73 5.22 6.03 0.15", "O 133 (In2Ga) 3.51 4.18 4.57 4.14 4.88 0.30", "O 171 (InGaZn) 3.60 5.95 5.88 5.47 6.12 0.77", "O 145 (InGa3) 3.61 -3.24 -3.30 -3.17 -3.40 0.85", "O 162 (In4) 3.70 -2.29 -2.40 -2.26 -2.50 0.74", "O 113 (In3) 3.71 4.99 5.17 4.73 5.47 0.18", "O 91 (In2GaZn) 3.94 3.03 2.96 2.86 2.98 0.83", "O 132 (In4) 3.99 -2.11 2.12 1.97 2.24 0.80"]}, "run_times": ["r²SCAN ground state, with core levels and field gradients, in VASP, 2 runs (174 to 175 atoms): 529 to 789 s each on 16 vCPUs (Intel Xeon).", "LAK ground state, with core levels and field gradients, in VASP (175 atoms): 1,001 s on 16 vCPUs (AMD EPYC).", "HSE06 ground state, with core levels and field gradients, in VASP (175 atoms): 2,496 s on 16 vCPUs (AMD EPYC)."]}